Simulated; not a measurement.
{"formula": "BaBi2B4O10", "space_group": "P2_1/c", "property": "point defect", "of": {"defect": "Bi vacancy", "site": ["Bi", "4e", 0.273, 0.6493, 0.6283]}, "method": {"name": "HSE06 supercell at one k-point, with the atoms held where r²SCAN left them after a search in PBEsol, and corrected for its size", "program": "VASP 6.6.1, with our DFT code for the band gap and the permittivities, and pydefect 0.10.1 for the correction", "known_error": "This sort of defect wasn't checked systematically, but donors' levels deeper than 0.1 eV were 0.3 eV from measured ones on average, and anion vacancies' 0.5 eV; it binds localised holes less deeply than our study in r²SCAN, by up to 2 eV in the widest gaps."}, "notes": ["At a charge of −1 or above, the vacancy's holes can bond the anions around it in many ways. So further starting structures brought those anions together, or moved one towards the empty site. The most promising new structures, if any, were also relaxed in r²SCAN, and count where it finds them clearly lower. A still lower one isn't ruled out.", "Each charge's spin was chosen at a k-point that splits degenerate levels, and in PBEsol unless another came close there, so a higher one may be the true one. Only the nearest neighbours are listed, so longer bonds may be left out.", "In such a compound of Bi, HSE06's gap may be too wide as well as too narrow, and the levels' depths err with it.", "The remaining notes are on the crystal's structure and ground state.", "With spin–orbit coupling a gap in r²SCAN is usually too narrow, so it needn't be nearer the real one than the gap without."], "caution": "Some of these results are doubtful; see the notes after them.", "values": {"host_band_gap_eV": 4.7, "stable_charges": [2, 1, -1, -3], "transition_levels": [{"charges": "+2/+1", "above_valence_band_eV": 0.46, "below_conduction_band_eV": 4.24}, {"charges": "+1/-1", "above_valence_band_eV": 1.27, "below_conduction_band_eV": 3.43}, {"charges": "-1/-3", "above_valence_band_eV": 1.69, "below_conduction_band_eV": 3.01}]}, "structure": {"cell": {"a": 10.173, "b": 6.392, "c": 12.491, "beta": 102.99}, "sites": [["Ba", "4e", 0.1276, 0.0936, 0.3765], ["Bi", "4e", 0.273, 0.6493, 0.6283], ["Bi", "4e", 0.4834, 0.178, 0.6169], ["B", "4e", 0.0063, 0.1094, 0.1048], ["B", "4e", 0.1971, 0.1292, 0.659], ["B", "4e", 0.2166, 0.5842, 0.3276], ["B", "4e", 0.3879, 0.2049, 0.8297], ["O", "4e", 0.0556, 0.5818, 0.6374], ["O", "4e", 0.0889, 0.2353, 0.5766], ["O", "4e", 0.1264, 0.6641, 0.3996], ["O", "4e", 0.1323, 0.0083, 0.73], ["O", "4e", 0.2733, 0.5024, 0.0966], ["O", "4e", 0.2874, 0.7272, 0.7982], ["O", "4e", 0.2889, 0.2124, 0.2257], ["O", "4e", 0.313, 0.0653, 0.8885], ["O", "4e", 0.4385, 0.124, 0.4054], ["O", "4e", 0.4959, 0.0965, 0.7901]], "relaxed_in": "r²SCAN", "starting_structure": "a calculated one from the Materials Project"}, "ground_state": {"method": "r²SCAN", "program": "our DFT code", "energy_above_hull_meV_per_atom": 0, "magnetic_order": "none"}, "notes_on_the_results": {"notes": ["Charges from +3 to −3 were calculated, in a supercell of 136 atoms whose images lie 12.0 Å apart. There, at one mean-value k-point, away from Γ, VASP relaxed 62 defect structures with PBEsol, and then, with r²SCAN, the best at each charge that the defect held. A relaxation stops, often at its first step in the second functional, once it is predicted to gain under 4 meV more in the first or 8 meV in the second, and that gain is counted. One that runs out of steps may have up to 50 meV left. The size correction (after Kumagai and Oba) uses a static permittivity of 11.1 to 16.0 by axis. Of two sites it is on the one that is lowest at a charge of −3, by 0.26 eV in PBEsol. Its other charges were started only there, and on another site its levels may differ.", "VASP then ran HSE06 on seven of the defect's structures and on the perfect cell, with the atoms held. Those are the states that were stable in r²SCAN or might become so, and the hybrid hasn't tested any other charge. The valence-band top is the perfect cell's highest level, moved by r²SCAN's step from its k-point to the true top, and the gap of 4.7 eV is HSE06's by our DFT code. These values leave out spin–orbit coupling, which narrows the ground state's gap by 0.41 eV.", "As the Fermi level rises through the gap, the defect's charge goes from +2 to +1, then −1, then −3. (+2/+1) lies 0.46 eV above the valence-band top and 4.24 eV below the conduction-band bottom. (+1/−1) lies 1.27 eV above the valence-band top and 3.43 eV below the conduction-band bottom. It takes more than one electron at once (negative U), and there the charge 0 lies 0.11 eV higher. (−1/−3) lies 1.69 eV above the valence-band top and 3.01 eV below the conduction-band bottom. It takes more than one electron at once (negative U), and there the charge −2 lies 0.28 eV higher.", "Counting from the valence-band top, the study from r²SCAN's energies, in the same gap, has (+2/+1) at 0.67 eV; (+1/−2) unsettled at 1.13 eV; (−2/−3) at 2.38 eV. That study's energy at a charge of −2 isn't plain r²SCAN's, whose self-interaction tends to spread a carrier. The trapped hole's energy is taken from its orbital, as calculated in the same structure without that carrier.", "At a charge of −3, its 5 nearest O (at first 2.15 to 2.60 Å away) move by up to 0.3 Å outwards. At a charge of −1, its 5 nearest O (at first 2.15 to 2.60 Å away) move by up to 0.3 Å outwards and 0.4 Å inwards, and two O have formed a bond of 1.48 Å. At a charge of +1, with two unpaired electrons and 96% of the atoms' spin on two O, one O atom nearby moves 2.2 Å, into the empty site, and then has 1 O at 1.23 Å. At a charge of +2, with one unpaired electron and 92% of the atoms' spin on three O, one O atom nearby moves 2.2 Å, into the empty site, and then has 1 O at 1.21 Å, while one other O atom moves 1.5 Å towards the site.", "At a charge of +1, HSE06 leaves a force of 1.8 eV/Å, net of any in the perfect cell, on an atom, so that state might gain up to some tenths of an eV by relaxing. With self-interaction taken out, the study in r²SCAN traps a hole 2.38 eV from the valence-band top, at a charge of −2. Methods can differ by half an eV or more on such a carrier, even on one structure.", "The remaining notes are on the crystal's structure and ground state.", "The ground state's band edges weren't searched for again with spin–orbit coupling, so its gap with that may be too wide.", "Without spin–orbit coupling, a wide gap in r²SCAN of an oxide of Bi is typically within about 10% of the measured edge of absorption."]}, "run_times": {"this_property": ["Our DFT code, r²SCAN single point (68 atoms, 18 k-points): 20 s on 16 vCPUs (AMD EPYC).", "Our DFT code, HSE06 single point with band energies (68 atoms, 12 k-points, bands at 2 k-points): 6.1 min on 32 vCPUs (AMD EPYC).", "Our DFT code, r²SCAN single point with band energies (68 atoms, 30 k-points, bands at 4 k-points): 18 s on 16 vCPUs (AMD EPYC).", "Our DFT code, r²SCAN DFPT Γ-point phonons, permittivity and Born charges with their ground state (68 atoms, 18 k-points, further k-points of its own for the field's response): 7.0 min on 16 vCPUs (AMD EPYC).", "pydefect, finite-size charge corrections, 85 runs: 2 to 12 s each on 4 vCPUs, summing to 4.6 min.", "Its runs, timed or not, include those on the perfect crystal, and the semilocal search for the defect's structures."]}}